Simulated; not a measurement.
{"formula": "PtGaO4", "space_group": "I4_1md", "property": "magnetocrystalline anisotropy and orbital moments", "method": {"name": "r²SCAN with spin–orbit coupling, by second variation with a local stand-in for r²SCAN's exchange–correlation kernel in the spins' response", "program": "dft", "known_error": "On 20 ferromagnetic metals in our tests, given their measured structures and orders, it had the measured easy direction for 15 and the anisotropy constant within a factor of two for 10, but another order can reverse its sign."}, "notes": ["These values belong to the calculated collinear order, which may well not be the real one, and another order would have others.", "The finest k-mesh has 2,744 points, with 78 empty bands and a smearing of 0.1 eV.", "An element's sites are numbered as they come in the structure.", "The remaining notes are on the crystal's structure and ground state.", "Without a U, r²SCAN can turn an insulating oxide or halide with moments into a metal.", "r²SCAN can give a metal moments that are too large, or that the real one lacks, and can choose the wrong order."], "structure": {"cell": {"a": 6.37, "c": 6.157}, "sites": [["Pt", "4a", 0, 0, 0], ["Ga", "4a", 0, 0, 0.4854], ["O", "8b", 0, 0.3043, 0.4951], ["O", "8b", 0, 0.3068, 0.9935]], "relaxed_in": "r²SCAN", "starting_structure": "a calculated one from the Alexandria database"}, "values": {"anisotropy_constant_MJ_per_m3": null}, "ground_state": {"method": "r²SCAN", "program": "dft", "energy_above_hull_meV_per_atom": 34, "magnetic_order": "ferromagnetic"}, "notes_on_the_results": {"notes": ["None of the figures below is given as a value, since it is an oxide or a halide that comes out as a metal, which is often false and then spoils the anisotropy.", "Spin–orbit coupling is added to the collinear state by second variation. In r²SCAN the spin moments within atomic spheres are Pt 0.29, O1 0.13, O2 0.16 μB. The net spin moment gives μ₀M = 0.19 T.", "The easy axis comes out as c. Spins at right angles to it, along a, cost 4.77 meV per magnetic atom more, so K = 12.22 MJ/m³, to within about 0.24 from the k-points and their smearing.", "Orbital moments within atomic spheres, in second variation, with the spins along c and then along a, and positive where parallel to the atom's spin: Pt 0.072 and 0.051; O1 0.008 and 0.004; O2 0.019 and 0.011 μB.", "The remaining notes are on the crystal's structure and ground state.", "Spin–orbit coupling takes the ground state's density of states at the Fermi level from 0.14 to 0.20 per eV per atom."]}, "run_times": {"this_property": ["r²SCAN single point with force-theorem magnetic anisotropy, 2 runs (12 atoms, 7×7×7 k-mesh, spin-polarised): 31 s and 92 s (14×14×14 k-mesh for the non-self-consistent bands) on 16 vCPUs (AMD EPYC).", "pymatgen, Ewald sums of magnetic dipoles: 1 s on 4 vCPUs (AMD EPYC).", "Together these used 33 vCPU-minutes."]}}